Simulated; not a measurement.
{"series": "Selective deposition: each precursor on a layer of PhPO₃H₂ [phenylphosphonic acid] on methylated amorphous SiO₂ (a model of SiOCH), with 2.8 Si–CH₃ and 1.4 OH per nm²", "what_changes": "the precursor", "about": "These values are gathered from the members' own records, and the series may have further members that aren't given here. A pair of members is compared in the methods that have both. The methods disagree on it if two put it in opposite orders, each by more than any stated margin, and it's otherwise too close to tell if one is within that margin. Signs are counted likewise. A percentage is null where the mean size is within the margin. Agreement between methods doesn't show that they're right.", "quantities": [{"quantity": "the whole precursor's adsorption energy on the full layer, in eV", "methods_and_checks": ["Plane-wave PAW DFT on slabs in the DFT code. Learned potentials proposed the structures, r²SCAN+rVV10 converged them, and any other method is a single point on those. Energies have no zero-point terms. Each member has the fastest of its searched reactions, by transition-state theory at 250 °C and 10 Pa, so the sort can change along the series. A product can fall back until its by-product leaves, or until a further step uses it up, which is assumed to take a second. An H atom that splits off an arriving molecule on a metal is assumed not to return. The layer is one packing in a small periodic cell, on an ideal slab, and a missing molecule repeats in every cell. A real layer has a range of gaps, and boundaries and dirt, and can spread aside to make room. A co-reactant can also change it, as by hydrolysing a silane's remaining ligands. So these numbers don't say whether a real film grows. No barrier in a layer has been checked against a measurement. Forty cases on layers were searched again, from another seed and with twice the effort. In r²SCAN+rVV10, 76 bound states moved by 0.06 eV on average (5% of the binding), and three were lower by 0.2 to 0.9 eV. 126 reactions' tops moved by 0.15 eV (13% of their mean distance from the gas's level): 12 were lower by 0.2 to 1.3 eV, and 14 higher by 0.2 to 1.0. So the fastest rate at 250 °C moved over a hundredfold on 17 of 75 faces. Both searches share their potentials and their rules for sites, and can miss the same path. These are calculated steps on ideal slabs, and no forecast of whether or where a film grows, even where the methods agree. A rule that we built on such steps called 22 of 50 published cases of selective deposition rightly (44%), where always saying “no selectivity” gets 25."], "members": [{"member": "Ru(EtCp)₂ [bis(ethylcyclopentadienyl)ruthenium]", "r²SCAN+rVV10": -1.02, "rev-vdW-DF2": -0.92, "optB88-vdW": -1.26, "HSE06-D3(BJ)": -1.13, "ωB97M-V": -1.12}, {"member": "Ru(tmm)(CO)₃ [tricarbonyl(trimethylenemethane)ruthenium]", "r²SCAN+rVV10": -0.6, "rev-vdW-DF2": -0.49, "optB88-vdW": -0.79, "HSE06-D3(BJ)": -0.71, "ωB97M-V": -0.67}], "agreement": {"margin": 0.1, "all methods": {"on_each_member's_sign": {"agree": 2, "disagree": 0}, "on_each_pair's_order": {"agree": 1, "disagree": 0}}, "rev-vdW-DF2 against r²SCAN+rVV10": {"on_each_member's_sign": {"agree": 2, "disagree": 0}, "on_each_pair's_order": {"agree": 1, "disagree": 0}, "mean_difference": 0.105, "mean_absolute_difference_as_percent_of_the_mean_size": 13.0, "mean_absolute_difference_in_changes_between_members_as_percent_of_their_mean_size": 2.4}, "optB88-vdW against r²SCAN+rVV10": {"on_each_member's_sign": {"agree": 2, "disagree": 0}, "on_each_pair's_order": {"agree": 1, "disagree": 0}, "mean_difference": -0.215, "mean_absolute_difference_as_percent_of_the_mean_size": 26.5, "mean_absolute_difference_in_changes_between_members_as_percent_of_their_mean_size": 11.9}, "HSE06-D3(BJ) against r²SCAN+rVV10": {"on_each_member's_sign": {"agree": 2, "disagree": 0}, "on_each_pair's_order": {"agree": 1, "disagree": 0}, "mean_difference": -0.11, "mean_absolute_difference_as_percent_of_the_mean_size": 13.6, "mean_absolute_difference_in_changes_between_members_as_percent_of_their_mean_size": 0.0}, "ωB97M-V against r²SCAN+rVV10": {"on_each_member's_sign": {"agree": 2, "disagree": 0}, "on_each_pair's_order": {"agree": 1, "disagree": 0}, "mean_difference": -0.085, "mean_absolute_difference_as_percent_of_the_mean_size": 10.5, "mean_absolute_difference_in_changes_between_members_as_percent_of_their_mean_size": 7.1}}}, {"quantity": "the energy of the fastest reaction's top on the full layer, from the reactants, in eV", "methods_and_checks": ["Plane-wave PAW DFT on slabs in the DFT code. Learned potentials proposed the structures, r²SCAN+rVV10 converged them, and any other method is a single point on those. Energies have no zero-point terms. Each member has the fastest of its searched reactions, by transition-state theory at 250 °C and 10 Pa, so the sort can change along the series. A product can fall back until its by-product leaves, or until a further step uses it up, which is assumed to take a second. An H atom that splits off an arriving molecule on a metal is assumed not to return. The layer is one packing in a small periodic cell, on an ideal slab, and a missing molecule repeats in every cell. A real layer has a range of gaps, and boundaries and dirt, and can spread aside to make room. A co-reactant can also change it, as by hydrolysing a silane's remaining ligands. So these numbers don't say whether a real film grows. No barrier in a layer has been checked against a measurement. Forty cases on layers were searched again, from another seed and with twice the effort. In r²SCAN+rVV10, 76 bound states moved by 0.06 eV on average (5% of the binding), and three were lower by 0.2 to 0.9 eV. 126 reactions' tops moved by 0.15 eV (13% of their mean distance from the gas's level): 12 were lower by 0.2 to 1.3 eV, and 14 higher by 0.2 to 1.0. So the fastest rate at 250 °C moved over a hundredfold on 17 of 75 faces. Both searches share their potentials and their rules for sites, and can miss the same path. These are calculated steps on ideal slabs, and no forecast of whether or where a film grows, even where the methods agree. A rule that we built on such steps called 22 of 50 published cases of selective deposition rightly (44%), where always saying “no selectivity” gets 25."], "members": [{"member": "Ru(EtCp)₂ [bis(ethylcyclopentadienyl)ruthenium]", "note": "[C₆H₅O₃P]H* + Ru(EtCp)₂ → [C₆H₅O₃P]Ru(EtCp)* + EtCpH, where the inhibitor's group is in square brackets.", "r²SCAN+rVV10": 1.22, "rev-vdW-DF2": 1.24, "optB88-vdW": 0.82, "HSE06-D3(BJ)": 1.33, "ωB97M-V": 1.53}, {"member": "Ru(tmm)(CO)₃ [tricarbonyl(trimethylenemethane)ruthenium]", "note": "Ru(tmm)(CO)₃ → Ru(tmm)(CO)₂* + CO.", "r²SCAN+rVV10": 1.19, "rev-vdW-DF2": 1.26, "optB88-vdW": 0.89, "HSE06-D3(BJ)": 1.12, "ωB97M-V": 0.93}], "agreement": {"margin": 0.1, "all methods": {"on_each_member's_sign": {"agree": 2, "disagree": 0}, "on_each_pair's_order": {"agree": 0, "disagree": 0, "too_close_to_tell": 1}}, "rev-vdW-DF2 against r²SCAN+rVV10": {"on_each_member's_sign": {"agree": 2, "disagree": 0}, "on_each_pair's_order": {"agree": 0, "disagree": 0, "too_close_to_tell": 1}, "mean_difference": 0.045, "mean_absolute_difference_as_percent_of_the_mean_size": 3.7, "mean_absolute_difference_in_changes_between_members_as_percent_of_their_mean_size": null}, "optB88-vdW against r²SCAN+rVV10": {"on_each_member's_sign": {"agree": 2, "disagree": 0}, "on_each_pair's_order": {"agree": 0, "disagree": 0, "too_close_to_tell": 1}, "mean_difference": -0.35, "mean_absolute_difference_as_percent_of_the_mean_size": 29.0, "mean_absolute_difference_in_changes_between_members_as_percent_of_their_mean_size": null}, "HSE06-D3(BJ) against r²SCAN+rVV10": {"on_each_member's_sign": {"agree": 2, "disagree": 0}, "on_each_pair's_order": {"agree": 0, "disagree": 0, "too_close_to_tell": 1}, "mean_difference": 0.02, "mean_absolute_difference_as_percent_of_the_mean_size": 7.5, "mean_absolute_difference_in_changes_between_members_as_percent_of_their_mean_size": null}, "ωB97M-V against r²SCAN+rVV10": {"on_each_member's_sign": {"agree": 2, "disagree": 0}, "on_each_pair's_order": {"agree": 0, "disagree": 0, "too_close_to_tell": 1}, "mean_difference": 0.025, "mean_absolute_difference_as_percent_of_the_mean_size": 23.7, "mean_absolute_difference_in_changes_between_members_as_percent_of_their_mean_size": null}}}]}